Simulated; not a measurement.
{"formula": "BeS", "space_group": "F-43m", "property": "the gap's shift by zero-point motion and by warming, and its slope", "method": {"name": "the gap with temperature, starting from the crystal as relaxed in r²SCAN", "program": "VASP 6.6.1; our DFT code; the learned potential PET-OMAD; the learned potential PET-MAD", "settings": {"functional": "r2SCAN"}, "run_in": "r²SCAN", "by_quantity": ["band gap: r²SCAN's gap plus its shift to 300 K, by r²SCAN's harmonic phonons, and in part a learned potential's expansion of a structure that it relaxed and DFT didn't", "slope of the gap with temperature, zero-point shift of the gap: r²SCAN's harmonic phonons, and in part a learned potential's expansion of a structure that it relaxed and DFT didn't"], "in_general": "Second-order perturbation theory (Allen, Heine and Cardona, non-adiabatic) shifts the ground state's band edges by PBEsol's or r²SCAN's harmonic phonons, corrected for long polar waves. Thermal expansion comes from a learned potential, which relaxes the crystal itself, and its effect from the ground state's method. Anharmonicity, spin–orbit coupling and excitons are omitted. PBE's zero-point shifts mostly lie within 25% of measured ones (Miglio and others, 2020), and slopes are usually too gentle. A run that names no functional takes r²SCAN where the tool allows that for the crystal, and otherwise PBEsol. In our tests on 15 crystals, r²SCAN's zero-point shifts were 40% over measured ones at the median. PBEsol's shifts are ABINIT's or Quantum ESPRESSO 7.5's, with our own pseudopotentials. r²SCAN's are VASP's, from displaced supercells. Our scripts join the sums and work out α, the expansion, supercells' force constants and, outside ABINIT, the longest waves."}, "caution": "Some of these results are doubtful; see the notes after them.", "values": {"zero-point_shift_of_the_gap_with_r²SCAN's_phonons_in_meV": -185, "shift_of_the_gap_at_300_K_from_the_static_crystal's_with_r²SCAN's_phonons_in_meV": -228, "change_of_the_gap_with_temperature_near_300_K_with_r²SCAN's_phonons_in_meV/K": -0.284, "change_of_the_gap_with_temperature_near_300_K_at_a_fixed_lattice_with_r²SCAN's_phonons_in_meV/K": -0.322, "zero-point_shift_of_the_gap_at_a_fixed_lattice_with_r²SCAN's_phonons_in_meV": -208, "shift_of_the_gap_at_300_K_at_a_fixed_lattice_with_r²SCAN's_phonons_in_meV": -255, "band_gap_at_300_K_with_r²SCAN's_phonons_in_eV": 3.36, "Fröhlich_coupling_α_of_the_more_strongly_coupled_carrier_with_r²SCAN's_phonons": 0.7}, "structure": {"cell": {"a": 4.869}, "sites": [["Be", "4a", 0, 0, 0], ["S", "4c", 0.25, 0.25, 0.25]], "relaxed_in": "r²SCAN", "starting_structure": "a measured one from the Crystallography Open Database"}, "notes_on_the_results": {"notes": ["The gap with temperature, by the non-adiabatic theory of Allen, Heine and Cardona in VASP, with r²SCAN's electrons and harmonic phonons in the ground state's own cell. Between the ground state's band edges this calculation has a gap of 3.60 eV.", "At a fixed lattice, zero-point motion moves the valence edge (at Γ) by +111 meV and the conduction edge (at X) by −97, and so the gap by −208. At 300 K these are +140, −114 and −255 meV.", "For comparison, the long-range field of polar phonons alone would bind a hole by 58 meV (α = 0.7, with ⟨√m⟩² = 0.78 electron masses), and an electron by 41 meV (α = 0.49, with ⟨√m⟩² = 0.39 electron masses). That is Fröhlich's αħω, with ε∞ = 4.9, ε₀ = 7.1 and a mean polar phonon of 83 meV. The Born charges and ε∞ are by perturbation theory in our DFT code, with r²SCAN.", "The phonons' mean energy is 50 meV. The atoms' root mean square displacements along one axis at 0 and 300 K are, in pm: Be 6.6 and 8.6; S 4.6 and 7.2.", "The thermal expansion is by the quasi-harmonic approximation to first order, in the learned potential PET-OMAD, on a structure that the potential relaxed and DFT didn't. Put on the ground state's own cell, it changes the volume by +1.04% at 0 K and +1.26% at 300 K. In r²SCAN that moves the gap by +22 and +27 meV, with a slope of +0.038 meV/K near 300 K. A second learned potential, PET-MAD, gives its own expansion, likewise of a structure that it relaxed, by which the gap in r²SCAN moves by +22 and +27 meV, with a slope of +0.039 meV/K. Such potentials' expansions are typically 10 to 20% off measurement.", "In all, the gap lies −185 meV from the static crystal's at 0 K, and −228 meV at 300 K. Near 300 K it changes by −0.284 meV/K: −0.322 by vibrations and +0.038 by expansion. With r²SCAN's static gap of 3.59 eV, that leaves 3.36 eV at 300 K.", "The phonons were calculated in one supercell, of 54 atoms and with one wave vector for its electrons, and interpolated to a mesh of 32×32×32, with a correction for longer polar waves. Halving that mesh moves the shifts at 0 and 300 K by 4 and 0 meV, and the slope by 0.02 meV/K. The interpolation has the atoms' dipoles but not their quadrupoles, which overstates the piezoelectric coupling to sound, and can steepen the gap's fall by a few hundredths of a meV/K."], "on_the_method": {"caveats": ["A second learned potential, PET-MAD, gives its own expansion, likewise of a structure that it relaxed, by which the gap in r²SCAN moves by +22 and +27 meV, with a slope of +0.039 meV/K. Such potentials' expansions are typically 10 to 20% off measurement."]}}, "run_times": {"this_calculation": ["Our DFT code, r²SCAN single point, 8 runs (2 atoms): from 1 s (7×7×7 k-mesh) to 2 s (11×11×11 k-mesh) on 4 vCPUs (AMD EPYC), summing to 11 s.", "Our DFT code, r²SCAN DFPT permittivity and Born charges with their ground state (2 atoms, 7×7×7 k-mesh, 8×8×8 k-mesh for the field's response in a reduced basis): 6 s on 4 vCPUs (AMD EPYC).", "The learned potential PET-OMAD, relaxation, and quasi-harmonic phonons in supercells (2-atom unit cell): 31 s on 4 vCPUs (AMD EPYC).", "Our DFT code, r²SCAN single point with band energies, 7 runs (2 atoms, 7×7×7 k-mesh, bands at 49 k-points): 1 s each on 4 vCPUs (AMD EPYC), summing to 7 s.", "The learned potential PET-MAD, relaxation, and quasi-harmonic phonons in supercells (2-atom unit cell): 48 s on 4 vCPUs (AMD EPYC)."]}}